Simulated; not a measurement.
{"film": "amorphous In–Ga–Zn oxide (In:Ga:Zn = 1:4:1)", "defect": "one added H", "series": "Added H atoms in amorphous In–Ga–Zn oxide (In:Ga:Zn = 1:4:1), from site to site", "method": "Plane-wave PAW DFT in our DFT code, at the one k-point (¼, ¼, ¼) and at the film's own fixed lattice. r²SCAN found the structures, with the middle of a smooth cutoff at 330 eV in the searches and then at 540 eV. HSE06, DD-PBE0 and HISS are single points at those structures, at 510 eV. DD-PBE0 has 1/ε∞ = 0.294 of exact exchange, by the film's calculated ε∞, and HISS is a double range-separated hybrid. An even number of electrons was relaxed without spin, and then tested for a lower magnetic state in r²SCAN, but in the hybrids only at saddles with a narrow gap. \"HSE06, relaxed\" is no single point, but has each structure converged again in HSE06. At each charge DFT relaxed starting structures about the site, and for a full shell that stayed there a learned potential proposed more. The lowest form at the site was taken, which needn't be the lowest in the cell. Where hops were searched, it then settled, step by step, into any lower minimum that it reaches with its electrons kept, either over less than 0.2 eV or, if that minimum is no hop away, by a way no higher than its lowest hop. Values are for the settled form unless they say otherwise. H was searched throughout one sphere, of radius 3.5 Å about an O, so its forms lie at different places. At +1 it's a hydroxyl. At −1 it was searched as H⁻ on metal, and separately as a hydroxyl beside two electrons that metals trap within 4.2 Å of the H, and a level takes the lower of those in each method unless it says otherwise. That second search mostly began by drawing two metals together as the O between them made way. It had no learned potential, hops or settling, so how fast its form arises is unknown, and charge 0 wasn't started from it. A formation energy has the Fermi level at the conduction edge, counts O from ½O₂ and H from ½H₂ at rest, and has Kumagai and Oba's correction for a charge's images. A level (q/q′) is the Fermi level at which those charges tie. Levels are counted from the same method's conduction edge in the perfect cell, with its atoms at rest, so a negative one is in the gap and a positive one in the band. That edge is at Γ, from a 2×2×2 mesh. Electrons that spread over more than a quarter of the atoms are the band's, and give no value. Atoms' shares and charges, lengths and harmonic wavenumbers are r²SCAN's. A free energy adds the ideal gas and three modes for each atom that comes or goes, and no other change in the film's vibrations or edges. To see whether the glass itself had relaxed, each full shell's form was undone, with any missing O put back in the best of up to 25 holes. A form one hop away wasn't, and may include such a gain. It's the end of one of the lowest few hops, and others may end lower. In, Ga and Zn count as bonded to O within 2.65, 2.35 and 2.5 Å, and to H within 2.45, 2.2 and 2.25. A bond to O is broken or made if it passes that by 0.15 Å on both sides. Coordinates are in Å from the O, the vacant site, the H or the middle of two H.", "film's_making": "The film is modelled by 8 cubic, periodic and stoichiometric cells of 174 atoms, with no surface and no hydrogen of their own. A learned potential cooled each from a melt, at 10 K/ps from 1,900 to 700 K, at no pressure. r²SCAN relaxed the cells to zero pressure, though a cube keeps a shear stress of about 1 GPa, and aged them: it put a vacancy (neutral, and +2) or a proton at each O, or a hydride beside each metal atom, relaxed, undid that and relaxed again, and kept any form that was over 0.04 eV lower with no O–O or metal–metal bond. A wider search can still find lower ones. A sputtered or ALD film isn't made so, and its structure may differ.", "known_errors": "At 34 sites r²SCAN's search was repeated with twice the effort and another seed. Of their 60 forms, 49 kept their energy within 0.05 eV. Seven came out lower, by up to 0.4 eV (about 30% of r²SCAN's gap), and four higher, by up to 0.75. Forms in five compositions were relaxed again in cells eight times as large, in r²SCAN at the lower cutoff and with no new search. Some bare vacancies then gave their electrons to the band, and fell by 0.4 to 1.5 eV (30% of r²SCAN's gap or more), so the small cell can hold forms that a film wouldn't. They were all three neutral ones whose filled level lay within 0.3 eV of the conduction edge, three of 13 from there to 0.7, and seven of nine at +1 within 0.6, but none of 13 deeper forms. With electrons kept at the defect, 39 levels moved by 0.05 eV (root mean square; 4% of that gap), and 81 formation energies by 0.06, but 20 others, in which more than five atoms move over 0.5 Å, by 0.18 (15%). At the same structures, 16 r²SCAN levels differed in VASP by 0.04 eV, and 40 formation energies by 0.07 (root mean squares; 3 and 5% of the gap). From each method's conduction edge, 29 levels lay on average 0.57 eV higher in r²SCAN than in the RPA with G₀W₀'s edge, and 0.40 higher in HSE06 (19 and 14% of G₀W₀'s gap). DD-PBE0's and HISS's differed from the RPA's by 2 and 5% of it (root mean squares), though their gaps are 17% wider. Those tests were made before the hydroxyl was searched at −1. With about twice the starts its energy stayed within 0.05 eV at 17 of 24 sites, fell at six, by up to 0.3 eV (about 25% of r²SCAN's gap), and rose at one, by 0.4. A site then also starts from the whole cell's other minima, which lowered about one in eight, by a median of 0.3 eV and up to 1.2. Others may be missed by as much. In cells eight times as large, 20 forms with two electrons trapped beside one H were relaxed again too. Five of the nine whose filled level lay over r²SCAN's conduction edge or within 0.3 eV of it gave them to the band, but none of 11 deeper ones. With their electrons kept, their levels moved by 0.05 eV (root mean square; 3% of r²SCAN's gap). With the hydroxyl, 13 r²SCAN levels differed in VASP by 0.02 eV (2% of the gap), and 11 lay on average 0.57 eV over the RPA's, HSE06's 0.36 over, DD-PBE0's 0.04 under and HISS's 0.06 over (19, 12, 1 and 2% of G₀W₀'s gap). The correction for images puts its whole charge at the H, which by a model of two point charges lowers its level by about 0.02 eV.", "lab_check": "We found no measured thermodynamic level or formation energy of this defect in an amorphous film, so those and their trends with composition are unchecked. r²SCAN and HSE06 make H a shallow donor in crystalline ZnO, In₂O₃ and β-Ga₂O₃, as H or muonium is observed to be, while DD-PBE0 and HISS put its (+1/−1) level 0.3 eV under β-Ga₂O₃'s conduction edge. In dense amorphous InGaZnO₄ each method makes the lowest H⁺ stabler than the lowest H⁻ up to the conduction edge, in all eight cells, and in HSE06 no neutral atom was stable at any of 58 sites, as measured carriers and muons imply. A hydroxyl beside two trapped electrons, which was searched after that check, is stabler than the cell's lowest H⁺ at the edge in one of them in DD-PBE0 and HISS, and in none in r²SCAN or HSE06. With no bar set, H⁻'s filled level there (at the 50 or so sites where it stood out from the valence band) was on average 27% shallower in HSE06 than a measured state that grows with H but may be OH's, and 3 to 6% deeper in HISS and DD-PBE0. Five of hydrogen's harmonic wavenumbers in crystalline ZnO and In₂O₃ were 5.3% from measured ones in r²SCAN (root mean square, with the stretches' anharmonicity taken out), which just misses our bar of 5%. HSE06's gap of amorphous InGaZnO₄ is 21% under measured ones, and DD-PBE0's and HISS's are 8 to 9% over.", "cell": {"atoms": "In12 Ga48 Zn12 O102", "side_Å": 12.82, "film's_density_g/cm³": 5.53}, "site": "cell 2, site 112, an O that was chosen at random, apart from its cell's others", "cell's_gap_eV": {"r²SCAN": 1.83, "HSE06": 2.99, "DD-PBE0": 4.13, "HISS": 3.94, "HSE06, relaxed": 3.02}, "calculated_static_permittivity_in_the_correction": 11.9, "charges": [{"charge": "+1", "starting_structures": "63, of which 16 went to another place or bonding", "hydrogen_is": "a hydroxyl", "hydrogen": [{"nearest_O_Å": 0.969, "next_O_Å": 2.13, "between_those_O_Å": 2.92, "nearest_O's_metals": "Ga at 1.86 Å (4 O), Zn at 2.02 Å (5 O)", "Bader_charge_e": 0.58}], "from_the_chosen_site_Å": 4.31, "film's_change": {"furthest_move": "Ga by 0.65 Å", "move_over_0.5_Å": "1 Ga", "bonds_broken": "1 Ga–O"}, "atoms_within_3.5_Å_xyz": "H 0.00 0.00 0.00; O 0.22 -0.94 0.09; O -0.34 1.69 1.25; O -1.94 0.72 -0.88; Ga -0.96 -1.73 -1.11; Zn 2.09 -0.97 0.85; Ga -0.42 0.28 2.41; Ga -1.16 2.24 -0.29; O -0.46 -0.51 -2.58; O 0.44 2.37 -1.40; Zn 1.58 0.78 -2.20; O 1.41 0.03 2.44; O 2.68 -0.41 -1.07; O -1.36 -1.29 2.45; O -2.68 -1.70 -0.57", "H's_wavenumbers_cm⁻¹": [3673, 997, 619], "formation_energy_eV": {"r²SCAN": -0.41, "HSE06": -0.22, "DD-PBE0": 0.24, "HISS": 0.12, "HSE06, relaxed": -0.18}, "of_which_the_images'_correction_in_r²SCAN_eV": 0.12}, {"charge": "0", "searched_without": "any start from the hydroxyl beside trapped electrons, which with one electron may be a form too, and the lowest", "starting_structures": "2, of which 1 trapped their charge elsewhere in the film and 1 gave electrons to the conduction band", "no_form": "r²SCAN found none here, and the hybrids weren't tried."}, {"charge": "−1", "searched_as": "H⁻ on metal", "starting_structures": "45, of which 9 went to another place or bonding and 6 gave electrons to the conduction band", "hydrogen_is": "H on metal", "hydrogen": [{"nearest_O_Å": 2.639, "its_metals": "Ga at 1.55 Å (3 O)", "Bader_charge_e": -0.4}], "from_the_chosen_site_Å": 2.58, "film's_change": {"furthest_move": "O by 1.27 Å", "move_over_0.5_Å": "4 O", "bonds_broken": "2 In–O, 2 Ga–O and 1 Zn–O", "bonds_made": "1 In–O and 2 Ga–O"}, "atoms_within_3.5_Å_xyz": "H 0.00 0.00 0.00; Ga 1.09 0.96 -0.55; O 1.00 0.68 2.35; O 1.08 0.79 -2.37; O 1.89 -1.96 0.42; O -1.87 2.03 -0.55; O 0.69 2.79 -0.11; Ga -2.39 1.24 1.03; O -2.17 -0.35 1.97; O 2.88 0.76 -0.09; O -1.18 -2.75 -0.07; Ga 0.45 -2.99 0.88; O 0.63 -2.12 -2.28; In -2.11 -1.74 -1.62; In 2.67 -0.43 1.69; O -1.60 -0.09 -2.80; Ga 0.16 -0.55 -3.18; Zn 0.64 2.53 1.91; In -0.49 -0.42 3.19; O -3.25 -0.17 -0.60", "H's_wavenumbers_cm⁻¹": [1925, 722, 673], "highest_filled_Kohn–Sham_level_with_over_8%_on_H,_where_near_or_over_the_valence_edge_eV": {"r²SCAN": -1.71, "HSE06": -2.74, "DD-PBE0": -3.87, "HISS": -3.69, "HSE06, relaxed": -2.75}, "formation_energy_eV": {"r²SCAN": 0.55, "HSE06": 0.34, "DD-PBE0": -0.17, "HISS": -0.19, "HSE06, relaxed": 0.31}, "of_which_the_images'_correction_in_r²SCAN_eV": 0.12, "to_add_for_a_free_energy_eV": {"for its H, against 0.05 bar of H₂": {"100 °C": 0.32}}}, {"charge": "−1", "searched_as": "a hydroxyl beside two trapped electrons", "starting_structures": "85, of which 7 went to another place or bonding, 21 gave electrons to the conduction band and 1 trapped their charge elsewhere in the film", "hydrogen_is": "a hydroxyl", "hydrogen": [{"nearest_O_Å": 0.963, "next_O_Å": 2.15, "between_those_O_Å": 3.08, "nearest_O's_metals": "Ga at 1.90 Å (5 O), Ga at 2.00 Å (6 O)", "Bader_charge_e": 0.58}], "trapped_electrons": {"of_the_highest_filled_level": "In with 4 O has 19% (and gains 0.61 e), Ga with 3 O has 18% (and gains 0.55 e)", "closest_of_those_metals": "In–Ga at 2.60 Å, against 3.10 in the perfect film"}, "from_the_chosen_site_Å": 2.75, "film's_change": {"furthest_move": "O by 3.24 Å", "move_over_0.5_Å": "3 O", "bonds_broken": "1 In–O, 3 Ga–O and 1 Zn–O", "bonds_made": "3 Ga–O and 1 Zn–O"}, "atoms_within_3.5_Å_xyz": "H 0.00 0.00 0.00; O 0.11 0.95 -0.07; O -0.48 -2.04 -0.48; O 2.24 -0.68 -0.20; O -1.55 0.22 1.81; Ga 1.79 1.44 -0.80; Ga -1.59 1.74 0.64; Ga 1.17 -2.13 0.40; In -1.41 -0.98 -2.14; O -2.53 0.55 -0.95; O 0.86 -1.78 2.16; In 0.20 0.20 2.93; O 1.74 1.32 2.20; O 1.60 1.19 -2.59; O -1.49 2.95 -0.81; Ga 0.80 -0.31 -3.35", "H's_wavenumbers_cm⁻¹": [3741, 1001, 575], "trapped_electrons'_Kohn–Sham_level_eV": {"r²SCAN": -0.96, "HSE06": -1.68, "DD-PBE0": -2.7, "HISS": -2.32, "HSE06, relaxed": -1.7}, "formation_energy_eV": {"r²SCAN": 0.87, "HSE06": 0.63, "DD-PBE0": 0.16, "HISS": 0.32, "HSE06, relaxed": 0.6}, "of_which_the_images'_correction_in_r²SCAN_eV": 0.12, "relaxed_at_+1,_in_r²SCAN_at_the_lower_cutoff": {"over_the_form_given_at_+1_eV": 2.03, "film's_furthest_atom_from_its_first_place_Å": 3.35}}], "level_(+1/−1)_from_the_conduction_edge_eV": {"r²SCAN": 0.48, "HSE06": 0.28, "DD-PBE0": -0.21, "HISS": -0.15, "HSE06, relaxed": 0.25}, "that_level_with_each_form_at_−1_eV": {"searched as H⁻ on metal": {"r²SCAN": 0.48, "HSE06": 0.28, "DD-PBE0": -0.21, "HISS": -0.15, "HSE06, relaxed": 0.25}, "searched as a hydroxyl beside two trapped electrons": {"r²SCAN": 0.64, "HSE06": 0.43, "DD-PBE0": -0.04, "HISS": 0.1, "HSE06, relaxed": 0.39}}, "stable_charge_at_the_conduction_edge,_before_any_hop": {"r²SCAN": "+1", "HSE06": "+1", "DD-PBE0": "−1", "HISS": "−1", "HSE06, relaxed": "+1"}, "those_methods_agree_on_it": false, "notes": ["At charge +1, it settled outside the places or the bonding that were searched, and the values are for where it went.", "In the first form at −1, the film doesn't go back once the defect is undone, but in r²SCAN stays 0.24 eV over where it began.", "In the second form at −1, the film doesn't go back once the defect is undone, but in r²SCAN stays 2.30 eV over where it began."], "note_on_the_runs": "A run of rough relaxations has up to four, with the time of all and the steps of the longest.", "run_times": ["rough r²SCAN relaxations of a search, in our DFT code, 31 runs (174 to 175 atoms): 44 to 704 s each on 8 vCPUs (AMD EPYC, Intel Xeon).", "relaxations with a learned potential, and not DFT, 2 runs (175 atoms): 4 to 5 s each on one shared H100.", "rough r²SCAN relaxations of a search, in our DFT code, 28 runs (174 to 175 atoms): 99 to 2,344 s each on 4 vCPUs (AMD EPYC, Intel Xeon).", "r²SCAN relaxation and single point, in our DFT code, 6 runs (174 to 175 atoms): 178 to 566 s each on 8 vCPUs (AMD EPYC, Intel Xeon).", "single points in HSE06, DD-PBE0, HISS, with the search for lower states, in our DFT code, 4 runs (174 to 175 atoms): 41 to 53 s each on one H100.", "HSE06 relaxation and single point, in our DFT code, 4 runs (174 to 175 atoms): 23 to 29 s each on one H100.", "r²SCAN force constants by finite differences, in our DFT code, 3 runs (175 atoms): 173 to 998 s each on 8 vCPUs (AMD EPYC, Intel Xeon).", "the molecule H₂ in each method, in our DFT code (2 atoms): 68 s on one H200.", "single points in r²SCAN, HSE06, DD-PBE0, HISS, with the search for lower states, in our DFT code (174 atoms): 160 s on one H100.", "single points in HSE06, with the search for lower states, in our DFT code (174 atoms): 41 s on one H100."]}